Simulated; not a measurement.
{"formula": "Fr3K(TeO3)2", "space_group": "P-3m1", "property": "refractive index and optical absorption", "method": {"name": "r²SCAN+rVV10 by independent particles, moved to HSE06's gap, without excitons, local fields, phonons or spin–orbit coupling", "program": "dft", "known_error": "In our tests on 54 crystals with direct gaps over 1.2 eV, it missed the refractive index measured below the gap by 3% on average, while Abbe numbers were about a quarter too high, and absorption near the edge was often only half the measured."}, "notes": ["If p, d or f levels of Te form a band edge, spin–orbit coupling mixes them, which can brighten a weak or forbidden transition, though not one that parity forbids.", "Coordinates of k are in the reciprocal axes of the conventional cell.", "The remaining notes are on the crystal's structure and ground state.", "Nearly all the compounds of Fr from which the hull is built are copies of like elements' compounds, so a missing competing phase is likelier than usual.", "The gap in r²SCAN+rVV10 is typically 20 to 30% too narrow, by our tests."], "values": {"refractive_index_at_long_wavelengths": 1.78, "electronic_permittivity": 3.16, "refractive_index_at_589_nm": 1.81, "refractive_index_at_589_nm_by_polarisation": {"across c": 1.84, "along c": 1.76}, "birefringence_at_long_wavelengths": 0.065, "birefringence_at_589_nm": 0.074, "abbe_number": 30, "onset_of_direct_absorption_at_1_per_μm_eV": 4.66, "onset_above_band_gap_eV": 0.11, "onset_of_direct_absorption_at_10_per_μm_eV": 4.74, "direct_absorption_at_589_nm_per_μm": 0, "efficiency_of_an_ideal_solar_cell_0.5_μm_thick_by_direct_absorption_percent": 0.0}, "structure": {"cell": {"a": 6.596, "c": 7.984}, "sites": [["Fr", "1a", 0, 0, 0], ["Fr", "2d", "1/3", "2/3", 0.3522], ["K", "1b", 0, 0, 0.5], ["Te", "2d", "1/3", "2/3", 0.817], ["O", "6i", 0.1882, 0.8118, 0.7121]], "relaxed_in": "r²SCAN+rVV10", "starting_structure": "a guess, made by putting other elements into another crystal's structure, with its cell estimated from like compounds, by learned potentials and a fit to DFT's volumes"}, "ground_state": {"method": "r²SCAN+rVV10", "program": "dft", "energy_above_hull_meV_per_atom": 0, "magnetic_order": "none"}, "notes_on_the_results": {"notes": ["Every transition is moved up by 0.87 eV, which makes the least direct gap 4.66 eV, as in HSE06. The band gap in HSE06 is 4.55 eV, and without phonons nothing is absorbed between the two.", "The transition across r²SCAN+rVV10's least direct gap, at a point near k = (0, 0, 0.4), is weak: its Kane energy 2|p|²/m is 0.35 eV, as a mean over polarisations (0.52 across c and 0.00 along c). That is summed over the 2 transitions within about 0.03 eV of the lowest. The first transition at that point whose mean Kane energy is 1 eV or more lies 1.36 eV higher. But absorption is strong just above that gap, so the transition across the least direct gap doesn't describe the edge.", "The polarisations' onsets lie close together: their spread, from where one reaches 1 per μm to where all do, is 0.07 eV.", "Up to 12 eV, the mean ε₂, smoothed by 0.1 eV, has 6 peaks, of which the lowest in energy and the most prominent are 1.8 at 5.3 eV, 2.7 at 7.1 eV, 3.2 at 8.3 eV and 3.7 at 10.3 eV.", "The onsets share the error of HSE06's gap. In our tests on crystals other than halides to which it gave 4 to 6 eV, HSE06 missed 14 measured band gaps by 0.4 eV on average, nearly always too narrow, and 28 edges of absorption by as much, either way."]}, "run_times": {"this_property": ["HSE06 single point with band energies (12 atoms, 18 k-points, bands at 5 k-points): 22 s on 16 vCPUs (AMD EPYC).", "r²SCAN+rVV10 single point with independent-particle optics, 2 runs (12 atoms, 72 k-points): 34 s (1 k-point for the optics, 28 empty bands) and 6.7 min (56 empty bands, k·p interpolation between the k-points) on 4 vCPUs (Intel Xeon).", "Together these used 35 vCPU-minutes."]}}